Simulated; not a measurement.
{"formula": "Cu2MgSiSe4", "space_group": "Pmn2_1", "property": "point defect", "of": {"defect": "Li on Mg's site"}, "method": {"name": "r²SCAN supercell at one k-point, searched from several starting structures in PBEsol, corrected for its size, and set against HSE06's band edges, with the energies of the states that are stable or nearly so from a larger supercell of 160 atoms", "program": "VASP 6.6.1, with our DFT code for the band edges and the permittivity, and pydefect 0.10.1 for the correction", "known_error": "Twenty-four acceptors' levels were 0.26 eV from measured ones on average, and mostly too deep; formation energies were 0.5 eV off for Schottky and Frenkel pairs, nearly all in halides, and a like calculation of neutral oxygen vacancies was 0.8 eV off; those tests had no larger supercell, with which 21 acceptors' error fell from 0.22 to 0.16 eV."}, "notes": ["Charges from +1 to −1 were calculated, in a supercell of 64 atoms whose images lie 12.3 Å apart. There, at one mean-value k-point, away from Γ, VASP relaxed 14 defect structures with PBEsol, and then, with r²SCAN, the best at each charge that the defect held. A relaxation stops, often at its first step in the second functional, once it is predicted to gain under 4 meV more in the first or 8 meV in the second, and that gain is counted. One that runs out of steps may have up to 50 meV left. The size correction (after Kumagai and Oba) uses a static permittivity of 8.8 to 9.3 by axis.", "Only the nearest neighbours are listed, so longer bonds may be left out.", "The remaining notes are on the crystal's structure and ground state.", "r²SCAN puts Cu's and Ag's filled d levels too high, so such a compound's gap is typically 0.6 to 1.1 eV too narrow, and can close."], "structure": {"cell": {"a": 7.955, "b": 6.782, "c": 6.514}, "sites": [["Cu", "4b", 0.2474, 0.177, 0], ["Mg", "2a", 0, 0.3461, 0.4889], ["Si", "2a", 0, 0.6764, 0.9913], ["Se", "2a", 0, 0.3533, 0.8868], ["Se", "2a", 0, 0.6967, 0.344], ["Se", "4b", 0.2315, 0.8409, 0.8678]], "relaxed_in": "r²SCAN", "starting_structure": "a measured one from the Crystallography Open Database"}, "values": {"host_band_gap_eV": 2.1, "stable_charges": [0, -1], "transition_levels": [{"charges": "0/-1", "above_valence_band_eV": 0.11, "below_conduction_band_eV": 1.99, "kind": "shallow acceptor"}], "formation_energy_with_fermi_level_at_valence_band_top_eV": {"0": 0.63, "-1": 0.74}, "formation_energy_with_fermi_level_in_mid_gap_eV": -0.31, "growth_for_these_energies": {"favours_the_defect": "most", "chemical_potentials_from_elements_at_0_K_eV": {"Li": -1.94, "Mg": -2.36}, "in_equilibrium_with": ["the phases into which the crystal would decompose, in its place", "elemental Cu", "solid Cu₃SiSe₄ from OQMD", "solid Mg₂SiSe₄ from the Materials Project", "solid Li₂MgSiSe₄ from Alexandria"]}}, "ground_state": {"method": "r²SCAN", "program": "our DFT code", "energy_above_hull_meV_per_atom": 14, "magnetic_order": "none"}, "notes_on_the_results": {"notes": ["Aligned by the mean electrostatic potential, HSE06's valence-band top lies 0.65 eV below r²SCAN's, and its conduction-band bottom 0.11 eV above r²SCAN's, whose gap is 1.34 eV with the supercell's settings. Unless it is said below, a deep level stays put while those edges move, so its depth changes by that edge's shift.", "With r²SCAN, VASP also relaxed the states that are stable or nearly so in a larger supercell, of 160 atoms whose images lie 15.9 Å apart, and corrected them likewise. That changed their energies by 0.00 eV at −1. The results include those changes, while the structures and any other state's energy are the first cell's. Counting from the valence-band top, the first cell alone gave (0/−1) shallow, about 0.11 eV from the valence-band top by a hydrogen-like model.", "The level (0/−1) is shallow: no deeper state of its hole was found by a search that began in PBEsol, and a hydrogen-like model with a calculated band mass of 0.65 free-electron masses binds it by roughly 0.11 eV.", "At a charge of −1, it has 4 Se at 2.50 to 2.57 Å, where Mg had 4 Se at 2.56 to 2.61 Å.", "These energies put the crystal 14 meV per atom above its competing phases of other formulas, which is within the functional's error, so it is taken as level with them, which narrows the chemical potentials' range or fixes them.", "With the Fermi level less than 1.36 eV below the conduction-band bottom its energy is below zero, so it would form until it had pushed the Fermi level back."]}, "run_times": {"this_property": ["Our DFT code, r²SCAN single point (16 atoms, 36 k-points): 23 s on 4 vCPUs (AMD EPYC).", "Our DFT code, HSE06 single point with band energies (16 atoms, 54 k-points, bands at 5 k-points): 5.0 min on 16 vCPUs (AMD EPYC).", "Our DFT code, r²SCAN single point with band energies (16 atoms, 54 k-points, bands at 4 k-points): 20 s on 4 vCPUs (AMD EPYC).", "Our DFT code, r²SCAN DFPT Γ-point phonons, permittivity and Born charges with their ground state (16 atoms, 72 k-points, further k-points of its own for the field's response): 10 min on 4 vCPUs (Intel Xeon 6975P-C).", "pydefect, finite-size charge corrections, 14 runs: 2 to 3 s each on 4 vCPUs (AMD EPYC), summing to 33 s.", "Its runs, timed or not, include those on the perfect crystal, and any on an element, but not those behind its hull of competing phases."]}}